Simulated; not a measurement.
{"formula": "MgAg2Ga2", "space_group": "I4/mmm", "property": "electric field gradients and quadrupole couplings", "method": {"name": "r²SCAN", "program": "dft", "known_error": "In our tests on 74 crystals, 83 quadrupole couplings of various elements lay typically 10% from the measured ones, and within 25% four times in five, though small ones can be far off."}, "caution": "Some of these results are doubtful; see the notes after them.", "values": {"sites": null}, "structure": {"cell": {"a": 3.727, "c": 13.438}, "sites": [["Mg", "2a", 0, 0, 0], ["Ag", "4e", 0, 0, 0.3986], ["Ga", "4d", 0, 0.5, 0.25]], "relaxed_in": "r²SCAN", "starting_structure": "a calculated one from the Alexandria database"}, "ground_state": {"method": "r²SCAN", "program": "dft", "energy_above_hull_meV_per_atom": 105, "magnetic_order": "none"}, "notes_on_the_results": {"notes": ["The gradients are for atoms at rest. Vzz is the tensor's principal value of largest size, in 10²¹ V/m², and η its asymmetry. C_Q is the size of eQVzz/h, for ⁶⁹Ga, which has spin 3/2 and Q = +171 mb (Stone, IAEA, INDC(NDS)-0833, 2021). None is given as a value, since a gradient at Ga didn't settle.", "The gradient at Ga didn't settle, since its Vzz of about −0.39 changes by 0.25 on a coarser mesh of k-points.", "Vzz at other sites: Mg +1.47, Ag −8.99.", "At another element's site that isn't called unsure, a coarser mesh of k-points may change the gradient by up to a quarter, or by 0.04 × 10²¹ V/m² where it is small."]}, "run_times": {"this_property": ["r²SCAN single point with electric field gradients, 2 runs (5 atoms): 14 s (1,944 k-points) and 36 s (4,096 k-points) on 4 vCPUs (Intel Xeon)."]}}